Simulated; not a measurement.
{"subject": "Segregation of O as an interstitial to the metastable form of the coincidence interface of RuAl(110) with O-terminated α-quartz SiO2(0001)", "series": ["Guests as interstitials at the metastable form of the coincidence interface of RuAl(110) with O-terminated α-quartz SiO2(0001), in which the guest changes", "O as an interstitial at the interfaces of RuAl (CsCl type), in which the other material or the faces that meet changes"], "method": "Plane-wave PAW r²SCAN, at a cutoff of 540 eV, with no spin–orbit coupling, zero-point energy or entropy. The periodic cell has 234 sites and one guest for every 1.26 nm² of the interface, 8.4 Å from its images. Its size is fixed, and its second interface, whose atoms are held, is 13.8 Å away across the RuAl. The learned potential PET-MAD proposed forms at the interface from 66 starts. r²SCAN relaxed 6 of those forms, mostly the likeliest to be lowest. The perfect crystal, in a cell of 128 sites, was searched likewise. Throughout, the perfect crystal included, the guest is an added atom. It may prefer another sort of site, which isn't compared here. A guest beside a vacancy wasn't tried, and a large one may lie lower there. Nor was it tried on the sites of the SiO2 or inside that, where it may lie lower. Relaxations ran to 0.015 eV/Å, looser than the program's default, on 3 k-points with a Gaussian smearing of 0.25 eV. Each energy is a single point on 19 k-points, at a smearing of 0.15 eV, with a search for lower electronic states, extrapolated to no smearing. In those the program solves a few k-points and interpolates to the rest, which isn't its default, and the search's trials take a coarser mesh. The other cells' meshes are about as dense. The other methods are such single points on r²SCAN's lowest structures, scaled to their own volume of RuAl: PBEsol (510 eV, lengths × 0.9975) and RPBE (510 eV, lengths × 1.0131). Neighbours are an element's atoms up to 1.25 times as far as its nearest. A segregation energy is a form's energy less that of the guest's lowest form in the perfect crystal, so a negative one means that the interface binds it. Whether the guest would dissolve or precipitate isn't tested.", "known_errors": "In our tests on 6 cases at interfaces, twice the area moved the lowest segregation energy by 0.04 eV on average (8% of the mean size, and at most 0.11 eV), and the change in the work of separation by 0.07 eV on average (8% of the mean size, and at most 0.18 eV). Harder searches on other potentials found a form over 0.05 eV lower, in the bulk or at the interface, in none of 20 random cases, and on the faces in 4 of 20. None of those tests had a compound wire or SiO2. An added guest in a conducting compound has many forms. ", "lab_check": "Too few measurements could be compared to pass or fail our segregation energies at interfaces. Against the only one, a loosely measured enthalpy at Al's interface with Al₂O₃, r²SCAN bound the guest too weakly, by 57% of the measured size.", "clean_interface": {"method": "r²SCAN", "surface_cells_of_wire_and_partner": [10, 6], "angle_between_their_shortest_lattice_vectors_deg": 0.0, "wire_strain_percent": 0, "partner_principal_strains_percent": [1.1, -1.0], "wire_thickness_A": 13.8, "partner_thickness_A": 10.8, "wire_atoms_in_a_full_layer": 20, "wire_atoms_added_at_the_interface": 12, "wires_outer_layers": [{"atoms": 12, "spacing_from_the_partners_first_layer_A": 1.1}], "pairs_across_the_interface": {"Al-O": {"shortest_A": 1.73, "within_2.24_A": {"pairs_per_nm2": 11.9, "mean_A": 1.87}}, "Al-Si": {"shortest_A": 2.62, "within_2.78_A": {"pairs_per_nm2": 0.8, "mean_A": 2.62}}, "Ru-O": {"shortest_A": 2.02, "within_2.54_A": {"pairs_per_nm2": 5.6, "mean_A": 2.19}}, "Ru-Si": {"shortest_A": 2.67, "within_3.08_A": {"pairs_per_nm2": 1.6, "mean_A": 2.83}}}, "work_of_separation_J_m2": 5.75, "parted_face": "The faces keep the interface's own arrangement or number of atoms, so they aren't both perfect.", "work_of_adhesion_against_a_perfect_face_J_m2": 5.1, "work_of_parting_one_layer_within_the_wire_J_m2": 2.83, "bonds_that_the_partners_bare_face_formed_A": {"O-O": [1.45, 1.61, 1.61, 1.62, 1.62]}, "partner": "Every layer of it has distorted, by 0.16 to 1.11 Å.", "doubts": ["Some of these results are doubtful; see the notes after them."], "found_by": "learned potentials' searches over translations and the number of the wire's formula units, with the lowest forms relaxed in r²SCAN. The orientation and termination were chosen, and the interface was kept sharp.", "antisites": "The clean interface already has Ru on sites of the crystal's Al (0.5 to 2.6 Å from the plane). Sites here are named by their atoms in the clean cell. So a guest or vacancy in such an atom's place is really on the other sublattice, and its binding includes that antisite's removal, while the other element in its place restores the crystal's order.", "notes_on_the_results": {"doubts": ["It has an electronic state 0.21 eV a cell below the one in which it was relaxed."]}}, "doubts": ["Some of these results are doubtful; see the notes after them."], "in_the_perfect_crystal": [{"form": "interstitial", "r²SCAN": {"nearest_site_of_the_clean_cell_A": 1.49, "guest_to_neighbours_A": {"Al": [1.81, 1.81], "Ru": [2.15, 2.15, 2.15, 2.15]}, "guest_Voronoi_volume_A3": 8.4, "largest_move_of_the_host_A": 0.32, "guest_Bader_charge_e": -1.45}}], "at_the_interface": [{"form": "interstitial, 0.4 Å from the plane", "such_places_per_nm2": 0.79, "r²SCAN": {"nearest_site_of_the_clean_cell_A": 1.84, "guest_to_neighbours_A": {"Al": [1.74, 1.77], "Ru": [2.19]}, "guest_Voronoi_volume_A3": 14.1, "largest_move_of_the_host_A": 0.31, "guest_Bader_charge_e": -1.55, "segregation_energy_eV": -2.76}}, {"form": "interstitial, 0.4 Å from the plane", "such_places_per_nm2": 0.79, "r²SCAN": {"nearest_site_of_the_clean_cell_A": 1.72, "guest_to_neighbours_A": {"Al": [1.88, 1.88, 1.93], "Ru": [2.27], "O": [2.44, 2.55, 2.76, 3.0]}, "guest_Voronoi_volume_A3": 11.0, "largest_move_of_the_host_A": 0.91, "guest_Bader_charge_e": -1.66, "segregation_energy_eV": -2.69}}, {"form": "interstitial, 1.2 Å from the plane", "such_places_per_nm2": 0.79, "r²SCAN": {"nearest_site_of_the_clean_cell_A": 1.85, "guest_to_neighbours_A": {"Al": [1.81, 1.85], "Ru": [2.22, 2.26]}, "guest_Voronoi_volume_A3": 13.8, "largest_move_of_the_host_A": 0.6, "guest_Bader_charge_e": -1.49, "segregation_energy_eV": -2.49}}, {"form": "interstitial, 0.4 Å from the plane", "such_places_per_nm2": 0.79, "r²SCAN": {"nearest_site_of_the_clean_cell_A": 2.18, "guest_to_neighbours_A": {"Al": [1.79, 1.79], "Ru": [2.22]}, "guest_Voronoi_volume_A3": 13.4, "largest_move_of_the_host_A": 1.19, "guest_Bader_charge_e": -1.55, "segregation_energy_eV": -2.47}}, {"form": "interstitial, 0.3 Å from the plane, towards the SiO2", "such_places_per_nm2": 0.79, "r²SCAN": {"nearest_site_of_the_clean_cell_A": 1.73, "guest_to_neighbours_A": {"Al": [1.78], "Ru": [2.04, 2.05]}, "guest_Voronoi_volume_A3": 12.6, "largest_move_of_the_host_A": 0.26, "guest_Bader_charge_e": -1.31, "segregation_energy_eV": -2.29}}, {"form": "interstitial, 0.3 Å from the plane", "such_places_per_nm2": 0.79, "r²SCAN": {"nearest_site_of_the_clean_cell_A": 1.4, "guest_to_neighbours_A": {"Al": [1.78], "Ru": [1.99, 2.12, 2.21]}, "guest_Voronoi_volume_A3": 12.8, "largest_move_of_the_host_A": 0.4, "guest_Bader_charge_e": -1.27, "segregation_energy_eV": -2.23}}], "lowest_form": {"segregation_energy_eV": {"r²SCAN": -2.76, "PBEsol": -2.71, "RPBE": -2.79}, "agreement": "The methods agree on the sign. In r²SCAN, PBEsol and RPBE the interface binds the guest. They span 0.08 eV, or 3% of the largest."}, "cohesion": {"method": "The cell is parted between its two materials by 13 Å of vacuum, with a dipole correction, and relaxed. The change in the work of separation is the guest's energy on the faces less that in its lowest form at the interface (Rice and Wang's measure), so a positive one strengthens it and a negative one embrittles it. This is ideal brittle parting, with no plasticity, and it matters only as far as the guest gathers there. r²SCAN relaxed 3 of the potential's forms on the faces. The two materials stay joined at the cell's second interface.", "lab_check": "This sort missed its lab check, of the sign of a guest's effect on adhesion. With the guest in the lowest form that counted on either face, r²SCAN (in some cases r²SCAN+rVV10) had the right sign in 12 of 13 cases where it lowers a measured adhesion, and in 6 of 11 where it raises one (3 of 11 before we found values on oxides' faces unsound, and stopped counting them). With the guest kept on the wire's face those were 9 of 13 and 9 of 11. Most of the measurements are loose, and a bare face can be far more reactive than a real one.", "doubts": ["The bare oxygen-rich face is far more reactive than a real one, and the lowest way of pairing its oxygens wasn't searched for.", "Some of these results are doubtful; see the notes after them."], "with_the_guest_on_the_face_of_the_wire": {"form": "added, 0.9 Å beyond the outermost plane of the face of RuAl", "r²SCAN": {"guest_to_neighbours_A": {"Al": [1.73, 1.73]}, "largest_move_of_the_host_A": 0.71, "guest_Bader_charge_e": -1.71, "change_in_work_function_eV": 0.13, "segregation_energy_eV": -3.68}, "change_in_work_of_separation_eV_per_guest": {"r²SCAN": -0.93, "PBEsol": -0.96, "RPBE": -1.1}, "at_this_coverage": {"r²SCAN": {"J_m2": -0.12, "percent_of_the_clean_work": -2.1}}, "agreement": "The methods agree on the sign. In r²SCAN, PBEsol and RPBE it lowers the work of this parting, which may not be the easiest. They span 0.17 eV, or 15% of the largest."}, "with_the_guest_on_the_face_of_the_other_material": "No value is given. That parting may be the easier one.", "notes_on_the_results": {"doubts": ["In r²SCAN, PBEsol and RPBE, on the faces, the cell without the guest is magnetic, and the guest can change its moments.", "The clean RuAl parts more easily within itself, so this isn't where the joint would break, and its own atoms may also gain by staying on the other face.", "So its faces are metastable, and the value of a guest that disturbs them is unsure by up to about 2.1 eV."]}}, "structure": {"about": "The lowest form at the interface, relaxed in r²SCAN, in Å, from the guest outwards. The interface is normal to z.", "cell": [[0.0, 8.436, 0.0], [-14.914, 0.0, 0.0], [-0.378, -0.368, 24.604]], "atoms": "O 0.00 0.00 0.00; Al 1.40 1.04 -0.02; Al -1.76 0.14 0.10; Ru -0.37 0.26 -2.15; O -1.87 1.52 1.17; O 0.60 2.58 0.74; O -2.24 -1.31 0.98; Si -0.62 2.24 1.85; O 1.27 -0.98 2.56; Al 1.06 -1.93 -2.27; O 0.13 1.34 2.97; O 2.91 0.91 1.20; Ru 2.52 0.24 -2.18; Al -1.90 -1.80 -2.31; Al 1.07 2.42 -2.40; O 1.11 -3.20 1.17; Si 2.09 -2.21 1.92; Al -2.00 2.31 -2.18; Si 0.76 0.06 3.69; Al 3.80 -0.24 -0.05; O 3.36 -1.84 0.87; Ru -3.44 0.21 -2.06; Si -3.08 -2.04 2.16; Al 0.95 4.19 -0.20; Ru -4.04 -1.66 -0.34; Al 1.03 0.26 -4.34; O -1.18 3.56 2.57; Ru -0.57 -3.98 -2.22; Al -1.93 0.25 -4.30; O -2.14 -2.59 3.34; Si 3.72 2.06 2.08; Ru -0.43 -1.84 -4.37; O -0.33 -0.54 4.72; Ru -0.49 2.35 -4.35; Al 4.00 -1.86 -2.37; O 2.04 0.49 4.58; O -4.12 -0.98 2.82; Al 3.97 2.30 -2.22; O 2.81 2.85 3.15; Al -5.02 0.99 -0.20; O 2.84 -2.93 3.16; Ru 2.62 -3.97 -2.10; O -3.90 -3.22 1.39; O 4.19 3.21 1.03; Ru 2.51 -1.86 -4.38; O -4.60 2.66 0.88; O -2.83 0.35 4.70; Al 4.24 -3.57 0.20; Ru 2.55 2.36 -4.37; Ru -3.32 -3.92 -2.27; Si -1.59 -4.01 3.86; Si -4.24 0.15 3.95; Al -4.90 -1.87 -2.54; Si -1.65 -0.25 5.61; Ru -3.39 -1.85 -4.43; O 4.93 1.33 2.91; Ru 5.48 0.24 -2.12; Ru -4.91 2.44 -2.26; O -4.66 1.58 3.31; Al 4.02 0.25 -4.37; Al 1.03 -3.97 -4.31; Al -4.27 4.16 -0.01; Ru -3.41 2.36 -4.32; O -0.25 -3.75 4.72; Ru 5.67 2.22 -0.21; Al -1.92 -3.96 -4.46; Si -5.57 2.11 2.09; O 5.48 -1.23 2.94; O -6.18 0.90 1.21; Ru -0.45 0.25 -6.47; Si 3.05 0.01 5.73; Al -4.90 0.24 -4.36; Ru -6.34 -1.93 -0.32; Si 3.16 -4.25 4.00; O -2.74 3.75 4.79; O 5.72 -3.22 1.21; Si 5.48 0.11 3.83; O 4.52 -0.16 5.10; Ru -6.44 0.20 -2.22; Al 1.04 -1.85 -6.48; O -2.09 -1.64 6.28; O 0.34 2.70 6.33; Al 1.02 2.35 -6.43; Ru 2.53 0.25 -6.47; Ru 6.98 0.24 -0.12; O 2.53 -1.39 6.36; O -1.37 0.81 6.81; Al -1.92 -1.85 -6.49; Ru 5.43 -4.03 -2.18; O 2.28 4.12 5.34; Al 4.00 -3.97 -4.42; Al -1.93 2.36 -6.49; Si 6.52 -2.18 2.16; Ru 5.51 -1.88 -4.35; Si 0.76 -4.26 5.85; Ru -3.43 0.26 -6.45; O -5.41 -0.31 4.96; Ru 5.53 2.37 -4.28; Al 6.88 -1.88 -2.24; Ru -0.43 -3.96 -6.49; O 7.43 -1.25 1.19; O 3.12 1.11 6.92; Al -4.88 -3.96 -4.43; O 4.72 -4.18 4.40; Si -0.60 2.05 7.46; Ru -6.35 -3.96 -2.19; O -6.64 3.17 2.64; O 0.74 -3.23 7.09; Al 7.16 2.31 -2.19; Al 4.03 -1.86 -6.47; Al 4.05 2.36 -6.44; O -5.28 -3.97 4.47; Si -4.16 3.98 5.55; Ru 2.51 -3.97 -6.48; Ru -6.45 -1.87 -4.38; Si 1.70 -2.04 7.59; Ru -6.39 2.35 -4.31; Ru 7.02 -4.09 -0.35; O -4.62 2.60 6.27; Al 6.98 0.25 -4.35; O 6.98 0.39 4.40; Si -3.11 -2.21 7.40; Ru -3.42 -3.97 -6.51; O 0.75 -0.94 8.28; Al -4.94 -1.86 -6.50; Al -4.91 2.36 -6.44; O -4.05 -3.31 6.68; Ru 5.52 0.24 -6.46; O -7.40 -2.86 3.23; Al 1.03 0.25 -8.59; O 5.20 2.68 6.45; O -1.60 3.16 8.04; Ru -0.47 -1.86 -8.58; Al -1.97 0.26 -8.58; Si -6.76 -4.20 3.86; Si -6.88 -0.06 5.56; O 0.32 1.58 8.72; Ru -0.46 2.35 -8.57; Si 4.17 2.15 7.57; Si 5.72 3.98 5.65; O -3.98 -1.01 8.03; Ru -6.42 0.26 -6.46; Ru 2.54 -1.86 -8.57; Al 7.00 -3.98 -4.38; Ru 2.52 2.36 -8.52; O 5.72 -3.20 6.66; O -2.28 -2.85 8.61; Ru 5.52 -3.97 -6.48; Ru -3.42 -1.86 -8.58; Si 0.63 0.17 9.41; O 3.31 3.36 8.20; O 2.73 -2.58 8.70; Al 4.05 0.25 -8.57; O 7.19 3.69 5.04; Al 1.03 -3.96 -8.60; Si -5.70 2.07 7.37; Ru -3.46 2.37 -8.58; O -6.80 1.13 6.66; Al -1.92 -3.97 -8.63; O -7.29 -1.46 6.25; Al 7.00 -1.86 -6.48; Al 6.98 2.35 -6.46; Al -4.90 0.23 -8.60; O 5.81 -0.90 8.01; Ru -6.42 -3.99 -6.47; O -5.00 1.27 8.57; Si 6.68 -2.11 7.39; O 4.99 1.46 8.76; Si -4.29 -0.01 9.25; Al 4.01 -3.96 -8.59; Si -1.77 -4.23 9.26; Ru 5.53 -1.86 -8.59; Ru 5.51 2.36 -8.56; O -0.52 -0.22 10.53; O -3.02 0.54 10.11; O 1.92 0.24 10.42; Si 3.21 -3.96 9.35; Al -4.96 -3.95 -8.60; Ru -0.51 0.28 -10.70; O -6.42 3.35 8.03; Al 0.97 -1.82 -10.62; Si 5.59 0.05 9.29; O -0.43 -3.87 10.12; Ru -6.44 -1.85 -8.59; Al 1.08 2.34 -10.60; Ru -6.39 2.35 -8.55; Ru 2.58 0.22 -10.69; Al -1.93 -1.86 -10.69; Al 6.98 0.26 -8.60; Al -2.02 2.38 -10.64; O 4.49 -0.68 10.24; O -2.83 3.62 10.34; Ru -3.41 0.23 -10.79; O 2.16 4.00 10.55; Ru -0.42 -4.01 -10.78; Al 3.92 2.41 -10.57; Al 4.09 -1.86 -10.63; O -5.19 -0.78 10.40; O -7.41 -2.80 8.58; Ru 2.49 -3.91 -10.75; Al 7.02 -3.97 -8.60; Al -2.24 -0.21 11.59; O 4.51 -3.82 10.29; Al -4.95 -1.85 -10.64; Ru -3.47 -3.96 -10.71; Al -4.94 2.36 -10.73; Al 0.69 -0.16 12.02; Ru -0.77 -2.25 11.82; Al 3.45 -0.13 11.61; Ru 5.49 0.33 -10.84; Ru -0.82 1.97 12.01; Si -6.82 -4.15 9.27; Al 0.57 4.03 11.55; Ru 2.13 2.00 11.92; O -5.61 -3.72 10.28; O 6.89 0.34 10.21; Ru 2.11 -2.33 12.02; Ru -3.62 1.98 11.73; Ru -6.43 0.25 -10.71; Ru -3.91 -2.14 11.89; Ru 5.52 -3.99 -10.72; Al -2.41 -4.17 11.98; O 7.05 3.51 10.25; Al 7.00 -1.87 -10.74; Al 7.11 2.39 -10.58; Ru 4.99 -2.21 11.80; Al 3.71 3.97 11.89; Al -5.38 0.17 11.93; Ru -6.42 -3.96 -10.76; Ru 5.12 1.86 12.10; Al -5.31 3.84 11.85; Al 6.75 -0.39 11.86; Ru -6.56 -2.28 11.77; Ru -7.12 2.00 11.71; Al 6.59 -4.16 11.84"}, "notes_on_the_results": {"doubts": ["The clean interface is only metastable. ", "In r²SCAN, at the interface, the final single point has forces of up to 0.34 eV/Å, so the form may lie somewhat lower.", "In r²SCAN and RPBE, at the interface, the cell without the guest is magnetic, which may be an artefact."]}, "run_times": ["relaxations with the learned potential PET-MAD, which propose the guest's sites, 4 runs (128 to 234 atoms): 149 to 1,540 s each on 16 vCPUs (AMD EPYC).", "r²SCAN relaxation, 2 runs (128 to 129 atoms): 155 to 159 s each on 8 vCPUs (AMD EPYC).", "r²SCAN single point, with a search for lower electronic states, in the DFT code, 4 runs (128 to 235 atoms): 33 to 206 s each on one H100.", "r²SCAN single point, with a search for lower electronic states, in the DFT code, 9 runs (129 to 235 atoms): 36 to 368 s each on one H200.", "PBEsol stresses of the perfect crystal, for its lattice, in the DFT code (2 atoms): 5 s on 16 vCPUs (AMD EPYC).", "PBEsol single point, with a search for lower electronic states, in the DFT code, 7 runs (128 to 235 atoms): 21 to 145 s each on one H200.", "RPBE stresses of the perfect crystal, for its lattice, in the DFT code (2 atoms): 5 s on 16 vCPUs (AMD EPYC).", "RPBE single point, with a search for lower electronic states, in the DFT code, 7 runs (128 to 235 atoms): 22 to 163 s each on one H200.", "r²SCAN relaxation, 11 runs (234 to 235 atoms): 299 to 1,491 s each on 16 vCPUs (AMD EPYC, Intel Xeon).", "r²SCAN relaxation, 6 runs (234 to 235 atoms): 47 to 69 s each on one H200."]}